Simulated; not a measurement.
{"formula": "NiP2O7", "space_group": "R-3", "property": "effective masses", "method": {"name": "r²SCAN+U without spin–orbit coupling or phonons, as the bare bands' conductivity masses, averaged over each edge's carriers at 300 K", "program": "The DFT code and BoltzTraP2 26.3.1"}, "notes": ["A carrier's mass is the harmonic mean over directions.", "The distance to the next band is the least at one k-point, among the states within 0.1 eV of the edge.", "Coordinates of k are in the reciprocal axes of the conventional cell.", "The remaining notes are on the crystal's structure and ground state.", "In a compound of low-spin Fe, Co or Ni without moments, the gap in r²SCAN+U can be too wide as well as too narrow."], "caution": "Some of these results are doubtful; see the notes after them.", "structure": {"cell": {"a": 4.679, "c": 18.351}, "sites": [["Ni", "3a", 0, 0, 0], ["P", "6c", 0, 0, 0.4143], ["O", "3b", 0, 0, 0.5], ["O", "18f", 0.0024, 0.3693, 0.2733]], "relaxed_in": "r²SCAN+U (U = 2.4 eV on Ni)", "starting_structure": "a calculated one from the Alexandria database"}, "values": {"electron_mass_mₑ": 2.2, "electron_masses_by_direction_mₑ": {"in the ab plane": 2.5, "along c": 1.6}, "electron_density_of_states_mass_mₑ": 8.4, "effective_density_of_conduction_states_at_300_K_per_cm3": 6.1e+20, "conduction_bottom_at": "zone-boundary point k = (0, 0.5, 1)", "distance_to_the_next_conduction_band_eV": 0.0, "hole_mass_mₑ": 3.9, "hole_masses_by_direction_mₑ": {"in the ab plane": 3.8, "along c": 4.3}, "hole_density_of_states_mass_mₑ": 12, "effective_density_of_valence_states_at_300_K_per_cm3": 1.1e+21, "valence_top_at": "near k = (0.25, 0.32, 0.01)", "distance_to_the_next_valence_band_eV": 0.0}, "ground_state": {"method": "r²SCAN+U", "program": "dft", "energy_above_hull_meV_per_atom": 189, "magnetic_order": "none", "kind_of_order_is_decided_in_this_method": false}, "notes_on_the_results": {"notes": ["The gap of these bands, 1.43 eV, is well under HSE06's with spin–orbit coupling, 2.62, but HSE06 can overstate the gaps of such compounds, so either may be the nearer.", "The remaining notes are on the crystal's structure and ground state.", "The crystal's relaxation began in space group P-1 with 20 atoms in the primitive cell, and ended within 0.03 Å of the higher symmetry of space group R-3.", "A rougher run with a net moment of 2 μB held in the primitive cell lay 143 meV per atom lower, so a state with moments probably lies lower."], "on_the_method": {"known_error": "We have no test on bands as narrow as its holes', whose masses depend strongly on the functional and the U, and whose real carriers often hop as small polarons."}}, "run_times": {"this_property": ["r²SCAN+U single point with band energies, 2 runs (10 atoms, 320 k-points): 11 s (bands at 1 k-point) and 16 s (bands at 86 k-points) on 4 vCPUs (AMD EPYC).", "r²SCAN+U single point with band energies, 4 runs (10 atoms, 320 k-points): from 9 s (bands at 295 k-points) to 14 s (bands at 320 k-points) on 16 vCPUs (AMD EPYC), summing to 45 s.", "BoltzTraP2, band interpolation and Boltzmann transport (10 atoms, 5 bands, 613 irreducible k-points): 10 s on 4 vCPUs (AMD EPYC).", "Together these used 14 vCPU-minutes."]}}